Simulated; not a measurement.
{"formula": "In5GaS8", "space_group": "I-4", "property": "relaxed structure and formation energy", "method": {"name": "r²SCAN", "program": "dft", "known_error": "On compounds other than oxides and halides in our tests, it missed measured formation enthalpies by 0.06 eV per atom and volumes by 1.6% on average. Its competing phases and elements may have used any of our builds. Put on one zero, their energies agreed within 0.13 meV per atom in nine of ten, but about one magnetic run in fifty ended in another state."}, "notes": ["A learned potential took the relaxation's first steps, and DFT finished it. No distortion of lower symmetry was looked for, except any that an order of spins or orbitals brings, so the crystal may be unstable against one.", "The hull is built from a list of measured and predicted phases of these elements, in the same method. Most of those were relaxed by a learned potential and then loosely by DFT, which in a few left the potential's cell as it was.", "The states at the Fermi level are averaged over about 0.1 eV.", "A label such as In1 counts that element's sites, in the structure's order.", "Our list of phases has no other structure of this formula, so none was compared."], "structure": {"cell": {"a": 9.111, "c": 7.907}, "sites": [["In", "2a", 0, 0, 0], ["In", "8g", 0.2174, 0.2499, 0.6202], ["Ga", "2c", 0, 0.5, 0.25], ["S", "8g", 0.0353, 0.2663, 0.3601], ["S", "8g", 0.0384, 0.249, 0.8804]], "relaxed_in": "r²SCAN", "before_relaxation": {"source": "a calculated one from the Alexandria database", "space_group": "I-4", "cell": {"a": 9.191, "c": 8.021}, "sites": [["In", "2a", 0, 0, 0], ["In", "8g", 0.2168, 0.2499, 0.6208], ["Ga", "2c", 0, 0.5, 0.25], ["S", "8g", 0.036, 0.2675, 0.3604], ["S", "8g", 0.0389, 0.248, 0.8806]]}}, "values": {"formation_energy_eV_per_atom": -0.649, "energy_above_hull_meV_per_atom": 112, "cohesive_energy_eV_per_atom": 3.4, "band_gap_eV": 0.0, "states_at_fermi_level_per_eV_per_atom": 0.25, "unenhanced_sommerfeld_coefficient_mJ_per_K2_per_mol_of_atoms": 0.58, "density_g_per_cm3": 4.55, "volume_Å3_per_atom": 23.44, "magnetic_order": "none", "dimensions_of_bonding": 3, "is_polar": false, "nearest_neighbours_Å": {"Ga–S": 2.32, "In–S": 2.48}, "neighbours": {"In1": "4 S at 2.48 Å [InS₄, with angles of 98 and 135°]", "In2": "6 S at 2.63 to 2.95 Å", "Ga": "4 S at 2.32 Å [GaS₄, with angles of 98 and 136°]", "S1": "1 Ga at 2.32 Å and 3 In (1 at 2.64, 1 at 2.65 and 1 at 2.95 Å)", "S2": "4 In at 2.48 to 2.92 Å"}, "shortest_distances_of_other_pairs_Å": {"In–In": 3.57, "In–Ga": 3.59}, "lowest_mixture_of_other_formulas": [{"formula": "In2S3", "space_group": "I4_1/amd", "share_of_atoms": 0.357, "formation_energy_eV_per_atom": -0.767, "structure_is_from": "the Materials Project"}, {"formula": "InGaS3", "space_group": "Cmc2_1", "share_of_atoms": 0.357, "formation_energy_eV_per_atom": -0.798, "structure_is_from": "the Materials Project"}, {"formula": "InS", "space_group": "P6_3/mmc", "share_of_atoms": 0.286, "formation_energy_eV_per_atom": -0.707, "structure_is_by_analogy": true}], "energy_above_that_mixture_meV_per_atom": 112}, "notes_on_the_results": {"notes": ["Through its 4 S, In1 shares edges with 4 In, and corners with 4 In (In–S–In 113°). Through its 6 S, In2 shares edges with 3 In and 1 Ga, and corners with 9 In (In–S–In 113 to 141°) and 1 Ga. Through its 4 S, Ga shares edges with 4 In, and corners with 4 In.", "The formation energy is relative to tetragonal In, α-Ga and orthorhombic S₈.", "The InS in the mixture lies 5 meV per atom below a measured form, which is in space group Pnnm (COD 1540925).", "No moments survive from a start with parallel spins. The first, coarse run had moments, which died in the relaxation.", "Its Fermi level lies about 2.0 eV above a gap of about 0.4 eV, with 2 electrons between them for every 14 atoms."]}, "run_times": {"relaxation_and_ground_state": ["The learned potential PET-MAD, first guess at the structure, which DFT may not use (14 atoms): 13 s on 4 vCPUs (AMD EPYC).", "r²SCAN single point, 3 runs (14 atoms): from 11 s (96 k-points, light settings) to 24 s (96 k-points, spin-polarised, light settings) on 4 vCPUs (AMD EPYC), summing to 51 s.", "r²SCAN single point (14 atoms, 256 k-points): 14 s on 16 vCPUs (AMD EPYC).", "r²SCAN relaxation, 2 runs (14 atoms, 108 k-points, spin-polarised, 5 steps): 25 to 47 s each on 16 vCPUs (AMD EPYC).", "r²SCAN single point with band energies (14 atoms, 144 k-points, bands at 130 k-points): 21 s on 16 vCPUs (AMD EPYC).", "Together these used 33 vCPU-minutes."]}}